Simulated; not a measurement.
{"formula": "Sr12Al14O33", "space_group": "I-4", "property": "refractive index and optical absorption", "method": {"name": "r²SCAN by independent particles, moved to HSE06's gap, without excitons, local fields, phonons or spin–orbit coupling", "program": "dft", "known_error": "In our tests on 54 crystals with direct gaps over 1.2 eV, it missed the refractive index measured below the gap by 3% on average, while Abbe numbers were about a quarter too high, and absorption near the edge was often only half the measured."}, "notes": ["The onsets share the error of HSE06's gap. In our tests on 150 semiconductors to which it gave 1 to 4 eV, HSE06 missed the measured gap by 0.3 eV on average, and was up to about 1 eV too narrow in ionic ones.", "The remaining notes are on the crystal's structure and ground state.", "The gap in r²SCAN is typically 20 to 30% too narrow, by our tests."], "caution": "Some of these results are doubtful; see the notes after them.", "structure": {"cell": {"a": 12.345, "c": 12.265}, "sites": [["Sr", "4e", 0, 0, 0.3147], ["Sr", "4f", 0, 0.5, 0.5199], ["Sr", "8g", 0.1054, 0.2427, 0.1176], ["Sr", "8g", 0.1392, 0.7598, 0.6214], ["Al", "2a", 0, 0, 0], ["Al", "2c", 0, 0.5, 0.25], ["Al", "8g", 0.0127, 0.766, 0.8553], ["Al", "8g", 0.0187, 0.7299, 0.3889], ["Al", "8g", 0.1269, 0.2514, 0.6236], ["O", "2b", 0, 0, 0.5], ["O", "8g", 0.0366, 0.2044, 0.7231], ["O", "8g", 0.0415, 0.2977, 0.5182], ["O", "8g", 0.0412, 0.8902, 0.9193], ["O", "8g", 0.0513, 0.598, 0.34], ["O", "8g", 0.0701, 0.3182, 0.9314], ["O", "8g", 0.0631, 0.1957, 0.3035], ["O", "8g", 0.1439, 0.7114, 0.8285], ["O", "8g", 0.1511, 0.7805, 0.4169]], "relaxed_in": "r²SCAN", "starting_structure": "a calculated one from the Materials Project"}, "values": {"refractive_index_at_long_wavelengths": 1.63, "electronic_permittivity": 2.65, "refractive_index_at_589_nm": 1.65, "refractive_index_at_589_nm_by_polarisation": {"across c": 1.64, "along c": 1.66}, "birefringence_at_long_wavelengths": 0.013, "birefringence_at_589_nm": 0.014, "abbe_number": 38, "onset_of_direct_absorption_at_1_per_μm_eV": 5.22, "onset_above_band_gap_eV": 2.39, "onset_of_direct_absorption_at_10_per_μm_eV": 5.97, "direct_absorption_at_589_nm_per_μm": 0, "efficiency_of_an_ideal_solar_cell_0.5_μm_thick_by_direct_absorption_percent": 2.4}, "ground_state": {"method": "r²SCAN", "program": "dft", "energy_above_hull_meV_per_atom": 18, "magnetic_order": "none"}, "notes_on_the_results": {"notes": ["Every transition is moved up by 0.89 eV, which makes the least direct gap 2.84 eV, as in HSE06. That is also its band gap.", "The transition across r²SCAN's least direct gap, at Γ, is weak: its Kane energy 2|p|²/m is 0.10 eV, as a mean over polarisations (0.15 across c and 0.00 along c). That is summed over the 2 transitions within about 0.03 eV of the lowest. The first transition at that point whose mean Kane energy is 1 eV or more lies 2.96 eV higher.", "Direct absorption that is under 1 per μm, but can still matter in a thick piece, begins at the least direct gap of 2.84 eV.", "Some polarisation reaches 1 per μm at 3.87 eV, but from 4.02 to 5.21 eV none does, and only at 5.28 eV do they all. By axis, it is first reached at 5.21 eV across c and 3.87 eV along c. In between, the strongest absorption falls back to 0.00 per μm, at 4.65 eV.", "Up to 10 eV, the mean ε₂, smoothed, has peaks of 0.97 at 6.8 eV and 2.2 at 8.6 eV.", "Sunlight (AM1.5G) offers 2.8 mA/cm² above the band gap of 2.84 eV, of which a film 500 nm thick on a mirror, with no reflection at its front, absorbs 1.0. With only the radiative loss of a perfect absorber with that gap, a film's efficiency would be 2.4%.", "A weaker band lies below the main absorption, and the onset at 1 per μm may be either's."]}, "run_times": {"this_property": ["HSE06 single point with band energies (59 atoms, 16 k-points, bands at 2 k-points): 92 s on 32 vCPUs (AMD EPYC).", "r²SCAN single point with independent-particle optics, 2 runs (59 atoms, 3×3×3 k-mesh): 42 s (1 k-point for the optics, 146 empty bands) and 11 min (251 empty bands) on 16 vCPUs (AMD EPYC).", "Together these used 4.0 vCPU-hours."]}}